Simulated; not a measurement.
{"formula": "TiSnSe3", "space_group": "Pnma", "property": "effective masses", "method": {"name": "r²SCAN+rVV10 without spin–orbit coupling or phonons, as the bare bands' conductivity masses, averaged over each edge's carriers at 300 K", "program": "The DFT code and BoltzTraP2 26.3.1"}, "notes": ["A carrier's mass is the harmonic mean over directions.", "The distance to the next band is the least at one k-point, among the states within 0.1 eV of the edge.", "Spin–orbit coupling on its heavy atoms can change the masses markedly.", "Coordinates of k are in the reciprocal axes of the conventional cell."], "caution": "Some of these results are doubtful; see the notes after them.", "values": {"electron_mass_mₑ": 0.97, "electron_masses_by_direction_mₑ": {"along b": 0.37, "along a": 3.3, "along c": 9.2}, "electron_density_of_states_mass_mₑ": 2.8, "effective_density_of_conduction_states_at_300_K_per_cm3": 1.2e+20, "conduction_bottom_at": "zone-boundary point k = (0.5, 0, 0)", "distance_to_the_next_conduction_band_eV": 0.0, "hole_mass_mₑ": 0.51, "hole_masses_by_direction_mₑ": {"along a": 0.32, "along b": 0.51, "along c": 1.3}, "hole_density_of_states_mass_mₑ": 0.89, "effective_density_of_valence_states_at_300_K_per_cm3": 2.1e+19, "valence_top_at": "near k = (0.23, 0, 0)", "distance_to_the_next_valence_band_eV": 0.07}, "structure": {"cell": {"a": 9.383, "b": 3.713, "c": 14.115}, "sites": [["Ti", "4c", 0.155, 0.25, 0.048], ["Sn", "4c", 0.0503, 0.25, 0.6663], ["Se", "4c", 0.0157, 0.25, 0.8932], ["Se", "4c", 0.1783, 0.25, 0.4879], ["Se", "4c", 0.2555, 0.25, 0.2164]], "relaxed_in": "r²SCAN+rVV10", "starting_structure": "a calculated one from the Alexandria database"}, "ground_state": {"method": "r²SCAN+rVV10", "program": "dft", "energy_above_hull_meV_per_atom": 15, "magnetic_order": "none"}, "notes_on_the_results": {"notes": ["Two bands meet at the conduction bottom, to within 5 meV.", "The gap of these bands, 0.23 eV, is well under HSE06's with spin–orbit coupling, 0.58, so their edges may be other states than the real ones, or have other shapes.", "The remaining notes are on the crystal's structure and ground state.", "The ground state's band edges weren't searched for again with spin–orbit coupling, so its gap with that may be too wide.", "In r²SCAN+rVV10, a gap as narrow as this crystal's is often half the real one, or less."], "on_the_method": {"known_error": "These bands' gap is far from HSE06's, which our tests don't cover, and a light band's mass can then be off by a factor of two or more."}}, "run_times": {"this_property": ["r²SCAN+rVV10 single point with band energies, 7 runs (20 atoms, 60 k-points): from 9 s (bands at 1 k-point) to 55 s (bands at 320 k-points) on 16 vCPUs (AMD EPYC), summing to 4.0 min.", "BoltzTraP2, band interpolation and Boltzmann transport (20 atoms, 8 bands, 432 irreducible k-points): 25 s on 4 vCPUs (AMD EPYC).", "Together these used 65 vCPU-minutes."]}}